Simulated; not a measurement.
{"formula": "CaLaAlO4", "space_group": "I4mm", "property": "dielectric response", "method": {"name": "r²SCAN perturbation theory, at 0 K", "program": "dft", "known_error": "In our tests against measurements, in r²SCAN, electronic permittivities of main-group and closed-shell compounds were typically 4% too high (65 crystals), and static ones from 20 to 40 were 16% off (20, mostly measured at room temperature)."}, "notes": ["The indices and the reflectance, at normal incidence, hold well below the gap and above the vibrations, and the polarisability is by Clausius and Mossotti's relation. A single permittivity is a mean over directions, and the single index and the reflectance follow from the mean electronic permittivity. The principal indices are listed lowest first, and the birefringence is their spread.", "Tensors have x along a and y in the plane of a and b, and a Born tensor is that of the atom at its site's listed position, with a row for each direction of the field. An element's sites are numbered in the structure's order.", "The listed frequencies are harmonic, at Γ and transverse, with each degenerate set given once. Stability away from Γ wasn't calculated.", "The static permittivity is for a cell that keeps its shape, so it leaves out any part from a piezoelectric strain.", "The remaining notes are on the crystal's structure and ground state.", "The gap in r²SCAN is typically 20 to 30% too narrow, by our tests."], "values": {"static_permittivity": 21.4, "electronic_permittivity": 3.98, "ionic_permittivity": 17.4, "refractive_index": 2.0, "principal_refractive_indices": [1.988, 1.988, 2.01], "birefringence": 0.022, "reflectance_below_the_gap": 0.11, "electronic_polarisability_Å3_per_formula_unit": 10.1, "static_permittivity_tensor": [[22.8, 0, 0], [0, 22.8, 0], [0, 0, 18.6]], "electronic_permittivity_tensor": [[3.95, 0, 0], [0, 3.95, 0], [0, 0, 4.04]], "born_charges_e": [{"site": "Ca", "mean": 2.48, "tensor": [[2.34, 0, 0], [0, 2.34, 0], [0, 0, 2.77]]}, {"site": "La", "mean": 4.05, "tensor": [[4.01, 0, 0], [0, 4.01, 0], [0, 0, 4.12]]}, {"site": "Al", "mean": 2.98, "tensor": [[2.93, 0, 0], [0, 2.93, 0], [0, 0, 3.08]]}, {"site": "O1", "mean": -2.36, "tensor": [[-1.89, 0, 0], [0, -1.89, 0], [0, 0, -3.31]]}, {"site": "O2", "mean": -2.53, "tensor": [[-2.69, 0, 0], [0, -2.69, 0], [0, 0, -2.21]]}, {"site": "O3", "mean": -2.31, "tensor": [[-2.44, 0, 0], [0, -2.27, 0], [0, 0, -2.23]]}], "infrared_active_frequencies_cm-1": [139, 178, 248, 273, 290, 295, 296, 450, 530, 614, 721], "permittivity_that_each_adds": [0.09, 10.5, 1.01, 2.8, 0.41, 0.1, 0.66, 1.28, 0.32, 0.06, 0.22], "other_optical_frequencies_cm-1": [332], "highest_polar_longitudinal_frequency_cm-1": 778}, "structure": {"cell": {"a": 3.701, "c": 12.346}, "sites": [["Ca", "2a", 0, 0, 0], ["La", "2a", 0, 0, 0.2844], ["Al", "2a", 0, 0, 0.6285], ["O", "2a", 0, 0, 0.4765], ["O", "2a", 0, 0, 0.8103], ["O", "4b", 0, 0.5, 0.1407]], "relaxed_in": "r²SCAN", "starting_structure": "a calculated one, made by putting other elements into a structure from the Materials Project or the Crystallography Open Database and relaxing it with the learned potential PET-OMat"}, "ground_state": {"method": "r²SCAN", "program": "dft", "energy_above_hull_meV_per_atom": 29, "magnetic_order": "none"}, "notes_on_the_results": {"notes": ["Of the 17.4 that the ions add to the mean permittivity, 10.5 comes from the vibration at 178 cm⁻¹ (kinetic energy 61% O, 21% Ca and 11% La) and 2.80 from that at 273 cm⁻¹ (48% O, 41% Ca and 10% Al). The polar vibrations' mean frequency, weighted by what each adds and taken over inverse squares, is 207 cm⁻¹.", "The lowest optical vibration's kinetic energy is 57% Ca and 36% La, and the highest one's 84% O and 16% Al."]}, "run_times": {"this_property": ["r²SCAN DFPT Γ-point phonons, permittivity and Born charges with their ground state (7 atoms, 100 k-points, further k-points of its own for the field's response): 18 s on 4 vCPUs (AMD EPYC 9R45)."]}}